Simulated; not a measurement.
{"formula": "Y6Sb2TeSe3", "space_group": "C2/m", "property": "plasma frequency and Fermi velocity", "method": {"name": "r²SCAN+rVV10", "program": "Our DFT code and BoltzTraP2 26.3.1", "known_error": "In our tests on 28 metals, its plasma frequencies missed the measured ones by 13% in the median and were mostly too high, most of all in the magnets Fe and FeSn, at 1.7 and 2.6 times the measured."}, "notes": ["BoltzTraP2 interpolated the bands from 3979 irreducible k-points. The sums over the Fermi surface are at 300 K, without spin–orbit coupling. The plasma frequency is Drude's, unscreened. All electrons are taken to have one mean free path λ, which isn't calculated. Correlations that make electrons heavier are left out."], "values": {"plasma_frequency_eV": 3.27, "rms_fermi_velocity_1e5_m_per_s": 5.56, "resistivity_times_mean_free_path_1e-16_ohm_m2": 27.2, "lowest_plasma_frequency_eV": 2.81, "highest_plasma_frequency_eV": 3.7, "resistivity_times_mean_free_path_along_best_axis_1e-16_ohm_m2": 22.3, "resistivity_times_mean_free_path_along_worst_axis_1e-16_ohm_m2": 34.2}, "structure": {"cell": {"a": 18.367, "b": 4.207, "c": 8.434, "beta": 103.38}, "sites": [["Y", "4i", 0.1644, 0, 0.5906], ["Y", "4i", 0.174, 0, 0.0782], ["Y", "4i", 0.497, 0, 0.269], ["Sb", "4i", 0.3342, 0, 0.6686], ["Te", "2a", 0, 0, 0], ["Se", "2c", 0, 0, 0.5], ["Se", "4i", 0.3353, 0, 0.1667]], "relaxed_in": "r²SCAN+rVV10", "starting_structure": "a calculated one from the Alexandria database"}, "ground_state": {"method": "r²SCAN+rVV10", "program": "our DFT code", "energy_above_hull_meV_per_atom": 18, "magnetic_order": "none"}, "repeats": [{"of": "a sum over the Fermi surface", "report": ["Fermi surface at 300 K, on the structure that our DFT code relaxed, by BoltzTraP2 on VASP's bands in r²SCAN+rVV10 without spin–orbit coupling.", "The plasma frequency is 3.70 eV along b, 3.24 at 4° from the normal to the ab plane and 2.81 at 4° from a, with a root mean square of 3.27. The root-mean-square velocity is 5.56 × 10⁵ m/s. On its own k-mesh and at 300 K, this sum has 0.35 states per eV and atom at the Fermi level.", "With one mean free path for all electrons, the resistivity times that path is 22.3 × 10⁻¹⁶ Ω m² along b, 27.6 at 2° from the normal to the ab plane and 34.2 at 2° from a, with a harmonic mean of 27.2.", "Each run chooses its own uniform k-mesh, which here has 15,525 points, so part of any difference from another run may be the mesh's."], "run_times": {"this_calculation": ["BoltzTraP2, band interpolation and Boltzmann transport, 4 runs (12 atoms, 5 bands): from 4 s (80 irreducible k-points) to 11 s (1,453 irreducible k-points) on 4 vCPUs (AMD EPYC), summing to 23 s.", "BoltzTraP2, band interpolation and Boltzmann transport (12 atoms, 5 bands, 3,979 irreducible k-points): 2.3 min on 32 vCPUs (AMD EPYC)."]}}], "notes_on_the_results": {"notes": ["The plasma frequency is 3.70 eV along b, 3.23 at 5° from the normal to the ab plane and 2.81 at 5° from a, with a root mean square of 3.27. On their own k-mesh, these sums have 0.35 states per eV and atom at the Fermi level.", "The resistivity times λ is 22.3 × 10⁻¹⁶ Ω m² along b, 27.6 at 3° from the normal to the ab plane and 34.2 at 3° from a, with a harmonic mean of 27.2."]}, "run_times": {"this_property": ["Our DFT code, r²SCAN+rVV10 single point with band energies, 11 runs (12 atoms, 160 k-points): from 17 s (bands at 80 k-points) to 74 s (bands at 1,453 k-points) on 16 vCPUs, summing to 7.8 min.", "BoltzTraP2, band interpolation and Boltzmann transport, 4 runs (12 atoms, 5 bands): from 4 s (205 irreducible k-points) to 11 s (1,453 irreducible k-points) on 4 vCPUs (AMD EPYC), summing to 25 s.", "BoltzTraP2, band interpolation and Boltzmann transport (12 atoms, 5 bands, 3,979 irreducible k-points): 1.9 min on 32 vCPUs (AMD EPYC).", "Together these used 3.1 vCPU-hours."]}}